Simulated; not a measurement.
{"formula": "CaNp(PO4)2", "space_group": "C2", "property": "relaxed structure and formation energy", "method": {"name": "r²SCAN+U (U = 1 eV on Np)", "program": "dft", "known_error": "On 18 oxides and halides of Np and Pu in our tests, each left out of the fit of its elements' energies, it missed measured formation enthalpies by 0.04 eV per atom on average, but, partly against estimated enthalpies, it put some halides 0.05 to 0.27 too low."}, "notes": ["A learned potential took the relaxation's first steps, and DFT finished it. No distortion of lower symmetry was looked for, except any that an order of spins or orbitals brings, so the crystal may be unstable against one.", "The values with spin–orbit coupling rest on a further run, with no atom moved and the spins started along c. All the others leave it out.", "The hull is built from a list of measured and predicted phases of these elements, in the same method. Most of those were relaxed by a learned potential and then loosely by DFT, which in a few left the potential's cell as it was.", "The energies of the metals with a U, and of O₂, F₂ and Cl₂, each have a shift that is fitted to measured formation enthalpies.", "A label such as O1 counts that element's sites, in the structure's order.", "The formation energy is relative to fcc Ca, Np's fitted energy, black P (measured enthalpies usually start from red P or else from white P, which lies higher) and O₂'s fitted energy.", "The moments on neptunium are the spins alone, without the orbital moment, which opposes the spin and is usually as large or larger. The real moments on neptunium, and their order, may be quite different, or they may vanish.", "Neptunium has no stable isotope, so this crystal is radioactive.", "The formation energy isn't corrected for spin–orbit coupling.", "In our tests on NpO₂ and PuO₂, the gap in r²SCAN+U was 0.9 to 1.4 eV too narrow (against the measured gaps in McCleskey et al., J. Appl. Phys. 113, 013515, 2013).", "r²SCAN+U can choose the wrong magnetic order, or give one to a crystal that really has none."], "caution": "Some of these results are doubtful; see the notes after them.", "values": {"formation_energy_eV_per_atom": -3.083, "energy_above_hull_meV_per_atom": 36, "band_gap_eV": 2.12, "gap_is_direct": true, "least_direct_gap_eV": 2.12, "density_g_per_cm3": 5.06, "volume_Å3_per_atom": 12.76, "magnetic_order": "ferromagnetic", "kind_of_order_is_decided_in_this_method": false, "net_moment_μB_per_formula_unit": 3.0, "band_gap_with_spin_orbit_eV": 2.13, "dimensions_of_bonding": 3, "is_polar": true, "nearest_neighbours_Å": {"P–O": 1.5, "Np–O": 2.3, "Ca–O": 2.39}, "neighbours": {"Ca": "8 O at 2.39 to 2.61 Å", "Np": "8 O (2 at 2.30, 4 at 2.31 and 2 at 2.65 Å) [distorted NpO₈ triangular dodecahedron]", "P": "4 O (1 at 1.50, 2 at 1.55 and 1 at 1.57 Å)", "O1 and O2": "1 P at 1.55 Å, 1 Np at 2.30 to 2.31 Å and 1 Ca at 2.45 to 2.58 Å", "O3": "1 P at 1.50 Å and 2 Ca at 2.39 and 2.61 Å", "O4": "1 P at 1.57 Å and 2 Np at 2.31 and 2.65 Å"}, "shortest_distances_of_other_pairs_Å": {"Ca–Np": 3.94}, "lowest_mixture_of_other_formulas": [{"formula": "Np2O(PO4)2", "space_group": "Cmce", "share_of_atoms": 0.542, "formation_energy_eV_per_atom": -3.08, "structure_is_by_analogy": true}, {"formula": "Ca2P2O7", "space_group": "P4_1", "share_of_atoms": 0.458, "formation_energy_eV_per_atom": -3.098}], "energy_above_that_mixture_meV_per_atom": 5}, "structure": {"cell": {"a": 7.603, "b": 5.118, "c": 7.871, "beta": 90.07}, "sites": [["Ca", "2a", 0, 0, 0], ["Np", "2b", 0, 0.981, 0.5], ["P", "4c", 0.1161, 0.4339, 0.7477], ["O", "4c", 0.0421, 0.2431, 0.2646], ["O", "4c", 0.0564, 0.7218, 0.7329], ["O", "4c", 0.211, 0.3778, 0.9114], ["O", "4c", 0.2189, 0.3632, 0.5817]], "relaxed_in": "r²SCAN+U (U = 1 eV on Np)", "before_relaxation": {"source": "a calculated one from the Open Quantum Materials Database", "space_group": "C2", "cell": {"a": 7.507, "b": 5.061, "c": 7.927, "beta": 90.4}, "sites": [["Ca", "2a", 0, 0, 0], ["Np", "2b", 0, 0.9951, 0.5], ["P", "4c", 0.1131, 0.4364, 0.7518], ["O", "4c", 0.0527, 0.2509, 0.261], ["O", "4c", 0.061, 0.7315, 0.7351], ["O", "4c", 0.2094, 0.3728, 0.9151], ["O", "4c", 0.2156, 0.3543, 0.5858]]}}, "notes_on_the_results": {"notes": ["Through its 8 O, Ca shares edges with 2 Np and 2 P, and corners with 4 Ca and 4 P. Through its 8 O, Np shares edges with 2 Ca and 2 P, and corners with 4 Np and 4 P. Through its 4 O, P shares edges with 1 Ca and 1 Np, and corners with 2 Ca and 2 Np.", "The crystal lies 36 meV per atom above another structure of this formula, one from the Materials Project in space group P-1. That structure has a formation energy of −3.120 eV per atom and 11.6 Å³ per atom, and is listed with 24 atoms in its primitive cell. On its own mesh of k-points, that structure's gap is 2.3 eV in r²SCAN+U (a full calculation may find another magnetic order, and a gap that differs by about 1 eV).", "The magnetic order is undecided, since the lowest states are too close to rank with confidence.", "Occupations of the f shells' natural orbitals, out of 1 for each spin, with U = 1 eV on Np: Np, majority 1.00, 0.99 × 2, 0.13, 0.11, 0.08, 0.02 and minority 0.10, 0.08, 0.05, 0.04, 0.03, 0.02 × 2. These 5f orbitals are found without spin–orbit coupling, which would mix them, so the real states are combinations of them.", "The electrons with a U may settle in several states, and this is the lowest that a search found in this cell.", "The band gap is direct, at the zone-boundary point k = (1, 0, −0.5). Both edges of the gap belong to the majority spin. The conduction bands are as low at the zone-boundary point k = (1, 0, 0), to within 0.01 eV. Here k is in the reciprocal axes of the conventional cell."]}, "run_times": {"relaxation_and_ground_state": ["The learned potential PET-OMat, first guess at the structure, which DFT may not use (12 atoms): 8 s on 4 vCPUs (AMD EPYC).", "r²SCAN+U single point, 12 runs: from 18 s (12 atoms, 60 k-points, light settings) to 86 s (12 atoms, 64 k-points, spin-polarised) on 4 vCPUs (Intel Xeon), summing to 8.6 min.", "r²SCAN+U single point, 8 runs (spin-polarised): from 10 s (24 atoms, 36 k-points, light settings) to 3.2 min (48 atoms, 64 k-points) on 16 vCPUs, summing to 6.3 min.", "r²SCAN+U search for the lowest filling of the orbitals, 2 runs (12 atoms, 18 k-points, spin-polarised, light settings): 22 s to 2.3 min each on 4 vCPUs (Intel Xeon).", "r²SCAN+U relaxation (12 atoms, 64 k-points, spin-polarised, 8 steps): 79 s on 16 vCPUs (AMD EPYC).", "r²SCAN+U single point with band energies, 2 runs (12 atoms, 256 k-points, spin-polarised): 25 s (bands at 126 k-points) and 28 s (bands at 32 k-points) on 16 vCPUs (AMD EPYC).", "r²SCAN+U single point with band energies (12 atoms, 48 k-points, bands at 18 k-points, spin-polarised): 38 s on 4 vCPUs (Intel Xeon).", "r²SCAN+U+SOC single point with band energies (12 atoms, 48 k-points, bands at 18 k-points): 57 s on 16 vCPUs (Intel Xeon).", "Together these used 3.3 vCPU-hours."]}}